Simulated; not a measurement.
{"formula": "CrSbO5", "space_group": "C2/c", "property": "magnetic ground state among collinear orders", "method": {"name": "r²SCAN+U (U = 1 eV on Cr)", "program": "dft", "known_error": "On oxides and halides with a U in our tests, it told rightly whether a magnet has a net moment or is an antiferromagnet in 158 of 184, missed measured ordered moments by 0.3 μB on average, and gave an order to 10 of 11 that really have none. Its competing phases and elements may have used one too. Put on one zero, their energies agreed within 0.13 meV per atom in nine of ten, but about one magnetic run in fifty ended in another state."}, "notes": ["The moments are spins alone, and a site's is that within a sphere whose radius is about 0.4 of its atom's shortest bond.", "The values with spin–orbit coupling rest on a further run, with no atom moved and the spins started along c. All the others leave it out."], "caution": "Some of these results are doubtful; see the notes after them.", "structure": {"cell": {"a": 6.821, "b": 8.603, "c": 7.157, "beta": 112.81}, "sites": [["Cr", "4e", 0, 0.3328, 0.25], ["Sb", "4a", 0, 0, 0], ["O", "4e", 0, 0.9167, 0.25], ["O", "8f", 0.0971, 0.2103, 0.1213], ["O", "8f", 0.1915, 0.4429, 0.421]], "relaxed_in": "r²SCAN+U (U = 1 eV on Cr)", "starting_structure": "a calculated one from the Open Quantum Materials Database"}, "values": {"magnetic_order": "antiferromagnetic", "kind_of_order_is_decided_in_this_method": true, "net_moment_μB_per_formula_unit": 0.0, "site_moments_μB": {"Cr": [0.76, -0.76]}, "with_spin_orbit": {"sizes_of_spin_moments_μB": {"Cr": 0.76}}, "without_it_on_the_same_k_points": {"sizes_of_spin_moments_μB": {"Cr": 0.76}}, "list_of_orders": [{"order": "the ground state's order (spins opposed in all of the Cr–Cr pairs at 4.13 Å and none at 4.59 Å)", "energy_meV_per_magnetic_atom": -21}, {"order": "spins opposed in all of the Cr–Cr pairs at 4.13 Å and half at 4.59 Å", "energy_meV_per_magnetic_atom": -20}, {"order": "spins opposed in all of the Cr–Cr pairs at 4.13 Å and all at 4.59 Å", "energy_meV_per_magnetic_atom": -19.0}, {"order": "spins opposed in half of the Cr–Cr pairs at 4.13 Å and half at 4.59 Å", "energy_meV_per_magnetic_atom": -11.9}, {"order": "parallel spins", "energy_meV_per_magnetic_atom": 0}]}, "ground_state": {"method": "r²SCAN+U", "program": "dft", "energy_above_hull_meV_per_atom": 120}, "notes_on_the_results": {"notes": ["By their coarse meshes of k-points, the list's energies can be several meV off.", "Spins are opposed in all of the Cr–Cr pairs at 4.12 Å and in none at 4.59 Å. The spins form alternating (100) layers, 3.1 Å apart.", "This is the lowest state found from 16 collinear starts. The list's distances and energies, per Cr, are from rougher runs with fewer k-points, on the structure relaxed from parallel spins. With the two compared states relaxed and with the full k-points, this state lies 21 meV per Cr below parallel spins. The list leaves out further states, from −11.0 up.", "The electrons with a U may settle in several states, and this is the lowest that a search found in this cell.", "In our tests on oxides of tetravalent or pentavalent Cr, so narrow a gap in r²SCAN with a U was typically a quarter of HSE06's. So it may be several times too narrow, though the only one that we could set against measurement was too wide."]}}